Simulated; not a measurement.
{"formula": "BaMgZnO3", "space_group": "Cmcm", "property": "band gap", "method": {"name": "HSE06, without phonons or spin–orbit coupling, but for the values that name the coupling", "program": "dft", "known_error": "In our tests on 31 oxides and halides of Zn, Cd, Ga, In, Ge, Sn or Sb, HSE06's gap was nearly always narrower than the measured one, by 0.55 eV on average."}, "notes": ["Coordinates of k are in the reciprocal axes of the conventional cell."], "structure": {"cell": {"a": 5.556, "b": 10.366, "c": 5.567}, "sites": [["Ba", "4c", 0, 0.2387, 0.25], ["Mg", "4c", 0, 0.555, 0.25], ["Zn", "4c", 0, 0.9366, 0.25], ["O", "4c", 0, 0.7462, 0.25], ["O", "8e", 0.2512, 0, 0]], "relaxed_in": "r²SCAN", "starting_structure": "a calculated one from the Alexandria database"}, "values": {"band_gap_eV": 3.93, "gap_type": "indirect, but nearly direct", "valence_top_at": "zone-boundary point k = (0, 1, 0)", "conduction_bottom_at": "Γ", "least_direct_gap_eV": 3.95, "least_direct_gap_at": "Γ", "band_gap_with_spin_orbit_eV": 3.93}, "ground_state": {"method": "r²SCAN", "program": "dft", "energy_above_hull_meV_per_atom": 80, "band_gap_eV": 2.97, "magnetic_order": "none"}, "notes_on_the_results": {"notes": ["Spin–orbit coupling doesn't change the gap in r²SCAN on this structure, and so is taken not to change HSE06's."]}, "run_times": {"this_property": ["HSE06 single point with band energies (12 atoms, 64 k-points, bands at 1 k-point): 19 s on 16 vCPUs (AMD EPYC).", "r²SCAN+SOC single point with band energies (12 atoms, 72 k-points, with a search for the band edges over many further k-points): 9 s on 16 vCPUs (AMD EPYC).", "Together these used 7.5 vCPU-minutes.", "Of these, the runs added for a study of the band edges with spin–orbit coupling (methods run: r²SCAN+SOC) used 2.4 vCPU-minutes.", "A calculation may also rest on runs that weren't added for it."]}}